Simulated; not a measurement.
{"reaction": "[Ni(H₂O)₆]²⁺ + C₄H₄NO₂⁻ ⇌ [Ni(C₄H₄NO₂)(H₂O)₅]⁺ + H₂O", "what": "Binding of C₄H₄NO₂⁻, to give Ni(II) with 1 × succinimidate, at a net charge of +1", "ligand": {"name": "succinimidate", "as_a_neutral_molecule": "C₄H₅NO₂", "SMILES_without_its_movable_protons,_and_with_its_donors_numbered": "[O:2]=C1CCC(=[O:3])[N-:1]1"}, "about": "An equilibrium in water at 25 °C and infinite dilution, of the sort that decides what wet etches, cleans and polishes dissolve and keep in solution. A complex here has one central atom, and is given in its lowest form found, with whatever number of bound waters that has. Ions and ligands are crossed to fill series, so many of these species would really precipitate, polymerise or react further, or form too slowly to be seen, and none of that is considered.", "series": ["Binding of C₄H₄NO₂⁻, to give M(II) with 1 × succinimidate, at a net charge of +1", "Binding of L, with a charge of −1, to give Ni(II) with 1 × L, at a net charge of +1", "Binding of C₄H₄NO₂⁻, to give Ni(II) with n × succinimidate, at a net charge of +2 − n"], "method": {"solvent": "There are two models of the water, both inside a continuum. The fuller one gives each solute 12 explicit outer waters, beyond any that are bound to its centre. The other has no outer waters. The continuum has no hydrogen bonds, and hydrates small or highly charged ions too weakly, so without outer waters a reaction that neutralises charge is often too favourable by many powers of ten.", "structures": "The learned potential OrbMol-v2, with a cheap continuum and corrections from DFT, searched the number of bound waters, the donors, the protons' places, the shape and the conformation. The lowest forms were then relaxed in B3LYP-D4 by PySCF, in C-PCM water with SMD's radii, with def2-SVP on H to F, def2-TZVP on heavier atoms (less the main groups' f functions), and diffuse functions on N, chalcogens and halogens. They were ranked by their free energy in ωB97M-V, the main method, less 8 kJ/mol for each bound water, which is our estimate of its gain from outer waters. The lowest was given outer waters, as were any close second and any likely form with one or two more bound waters, which may last only among outer ones. The lowest of those was then taken, by that method and the potential's vibrations, or by DFT's own where those were in doubt. It's used in every method. The model with no outer waters uses the form from which that cluster was begun, which needn't be its own lowest. Except under its clusters, a species is described below as it is with no outer waters.", "outer_waters": "The learned potential searched about 250 arrangements of the outer waters on that form, and B3LYP-D4 relaxed the whole of the likeliest cluster in which the solute keeps its protons and ligands. Its vibrations are from one-sided differences of DFT's forces, less the potential's estimate of their anharmonic error. A solute X has the chemical potential of X(H₂O)₁₂, less that of (H₂O)₁₂ at a twelfth of the liquid's concentration. One minimum so stands for the liquid's many arrangements. Bound waters may come off as it relaxes, which leaves more than 12 outer ones, and those further ones are subtracted at water's own chemical potential. The solute's conformation isn't searched again among the waters, so it may keep an inner hydrogen bond that they would really open. A free ligand, or an ion with only water's ligands, usually has the mean of two or three independent searches. Any CCSD(T) value with outer waters is ωB97M-V's, plus what CCSD(T) changes in the reaction without them, in which each proton is for this counted as H₃O⁺ less H₂O. There is none if a species has another form among the waters.", "free_energies": "All methods share the terms for nuclear motion: a rigid rotor with B3LYP-D4's unscaled harmonic vibrations, from differences of its forces, with Grimme's free-rotor entropy for modes under about 100 cm⁻¹. Small imaginary wavenumbers, which waters' nearly free turns often give, count as real. The terms include the spin's multiplicity and the symmetry number, which for a complex and its clusters is that of its donors on the nearest ideal polyhedron, halved if it's chiral and its ligand isn't. A linear complex has the whole molecule's, if that is larger. Other forms, conformers and orbital degeneracy aren't counted. Solutes are at 1 mol/L, and water is the pure liquid.", "energies": "Final energies are single points by PySCF, in the def2-TZVPD basis with density fitting, in SMD's continuum of water at 25 °C, with SMD18's radii for Br and I and at least 2 Å for each metal. Elements past Kr have def2's scalar-relativistic core potentials, and there is no other relativity, no spin–orbit coupling and no counterpoise correction. The second continuum is C-PCM, with 1.2 times the van der Waals radii (1.32 Å for H, and at least 2.4 Å for metals) and no surface tensions. The values in a vacuum are on the same structures. There most ions with two or more negative charges don't bind their last electrons, which only the basis holds in. Open shells are unrestricted. Several fillings of the centre's open shell were tried where its levels lie close.", "water": "With outer waters, a water molecule's chemical potential is the step from (H₂O)₁₂ to (H₂O)₁₃, by the means of about 16 searches of each. Without them, it's that of one molecule in the continuum, at 55.34 mol/L.", "properties": "Charges, spins and Wiberg's bond orders are of ωB97M-V's orbitals in SMD, in intrinsic atomic orbitals that are built on the free atoms' Hartree–Fock orbitals. The frontier levels are that calculation's too, where the lowest empty one is often a diffuse state, and the dipole is about the centre of mass.", "tests": "Of 464 species that were searched again with twice the starts, 13 came out over 14 kJ/mol lower with outer waters, which is 2.5 powers of ten in a constant, and 13 as much higher. The largest fall was 25 kJ/mol. Of 925 searches of outer waters on ions that had several, 1 ended over 25 kJ/mol above their middle one, or the lower of two. Such a stray is left out, but wouldn't be noticed in a complex with a ligand, which nearly always has only one. In 189 reactions with no outer waters, ωB97M-V/def2-QZVPPD was 2.9 kJ/mol from the main method on average (4.2% of their free energies' mean size). In 189 reactions with no outer waters, ωB97M-V by Psi4 was 0.9 kJ/mol from the main method on average (1.3% of their free energies' mean size).", "runs": "The runs below include those on rival forms, whose warnings needn't apply to the forms that are used."}, "doubts": ["Some of these results are doubtful; see the notes after them."], "results": [{"model": "with 12 outer waters", "equation": "[Ni(H₂O)₆]²⁺ + C₄H₄NO₂⁻ ⇌ [Ni(C₄H₄NO₂)(H₂O)₅]⁺ + H₂O", "known_error": "Against 553 binding constants that were measured, or follow from measured constants, ωB97M-V's values with 12 outer waters were 2.5 powers of ten off on average (50% of their mean size), with a mean error of +1.8. The other methods' average misses were: PBE0-D3(BJ) 3.3, r²SCAN-D4 2.9, CCSD(T) 2.5 (on 131). Between like-charged cases that differ only in the ion or the ligand, the 2741 changes were off by 67% of their measured mean size, and 92% of the 1754 of a power of ten or more had the right sign. Within one oxidation state, the 2708 changes were off by 67% of their measured mean size, and 92% of the 1736 of a power of ten or more had the right sign. The check of ωB97M-V, whose marks were 2 powers of ten, 50% and 85%, was missed. For the 270 with a ligand that we class, like this one, as binding by one donor, the mean error was +0.3, with a standard deviation of 1.9. For the 137 with this case's charges, the mean error was +1.3, with a standard deviation of 2.0. For the 43 with this ion, the mean error was +3.4, with a standard deviation of 2.5. Too few have this ligand to give an error for those.", "scatter": "Independent searches of one solute's outer waters scatter by about 6 kJ/mol, which here is a standard deviation of about 1.3 in the value.", "log₁₀ K of binding": {"ωB97M-V": 6.9, "PBE0-D3(BJ)": 8.4, "r²SCAN-D4": 8.0}, "agreement": "The 3 methods agree in sign, and span 1.5, or 22% of ωB97M-V's value. They share the structures and the model of the water, whose errors aren't in that spread."}, {"model": "with no outer waters", "equation": "[Ni(H₂O)₆]²⁺ + C₄H₄NO₂⁻ ⇌ [Ni(C₄H₄NO₂)(H₂O)₅]⁺ + H₂O", "known_error": "Against 553 binding constants that were measured, or follow from measured constants, ωB97M-V's values with no outer waters were 9.3 powers of ten off on average (185% of their mean size), with a mean error of +9.3. The other methods' average misses were: PBE0-D3(BJ) 10.0, r²SCAN-D4 10.1, LC-ωPBE-D3(BJ) 10.4, CCSD(T) 9.1 (on 188). Between like-charged cases that differ only in the ion or the ligand, the 2741 changes were off by 121% of their measured mean size, and 93% of the 1754 of a power of ten or more had the right sign. Within one oxidation state, the 2708 changes were off by 120% of their measured mean size, and 93% of the 1736 of a power of ten or more had the right sign. The check of ωB97M-V, whose marks were 2 powers of ten, 50% and 85%, was missed. For the 270 with a ligand that we class, like this one, as binding by one donor, the mean error was +6.9, with a standard deviation of 5.1. For the 137 with this case's charges, the mean error was +7.7, with a standard deviation of 4.2. For the 43 with this ion, the mean error was +9.3, with a standard deviation of 5.4. Too few have this ligand to give an error for those.", "log₁₀ K of binding": {"ωB97M-V": 10.8, "PBE0-D3(BJ)": 12.2, "r²SCAN-D4": 12.1, "LC-ωPBE-D3(BJ)": 12.2}, "agreement": "The 4 methods agree in sign, and span 1.4, or 13% of ωB97M-V's value. They share the structures and the model of the water, whose errors aren't in that spread.", "in_another_continuum": {"ωB97M-V in C-PCM": 16.7}}], "free_energy's_parts_kJ_per_mol": {"ωB97M-V energy in a vacuum": -925.8, "ωB97M-V SMD solvation": 841.5, "B3LYP-D4 nuclear motion, with spin and symmetry": 22.5, "total with no outer waters": -61.8, "ωB97M-V change to the model with outer waters": 22.2, "total with 12 outer waters": -39.6}, "species": [{"species": "[Ni(H₂O)₆]²⁺", "spin": "triplet", "spins_tried": ["triplet"], "ωB97M-V_⟨S²⟩": 2.003, "coordination_number": 6, "shape": "octahedral", "bonds_to_the_centre": [{"donor": "H₂O", "B3LYP-D4_lengths_Å": [2.083, 2.084, 2.085, 2.086, 2.086, 2.088], "ωB97M-V_bond_orders": [0.17, 0.17, 0.17, 0.17, 0.17, 0.16]}], "ωB97M-V_charges_e": {"Ni": 1.42, "H₂O, on average": 0.1}, "ωB97M-V_spin_on_the_centre": 1.78, "most_positive_proton": {"on": "O", "ωB97M-V_charge_e": 0.436, "B3LYP-D4_bond_length_Å": 0.972}, "ωB97M-V_levels_eV": {"highest filled": -11.33, "lowest empty": 0.349}, "ωB97M-V_dipole_D": 3.65, "ωB97M-V_SMD_solvation_energy_kJ_per_mol": -916.6, "B3LYP-D4_zero_point_energy_kJ_per_mol": 390.5, "B3LYP-D4_symmetric_stretch_of_the_bonds_to_the_centre_cm⁻¹": 361, "symmetry_number": 24, "searched": {"relaxations by the learned potential": 264, "constitutions ranked by DFT": 7, "forms that DFT began to relax": 5}, "its_clusters_with_outer_waters": [{"hydrogen_bonds_given_to_the_outer_waters": 12, "hydrogen_bonds_taken_from_them": 6, "ωB97M-V_charge_on_them_e": 0.51, "B3LYP-D4_bonds_to_the_centre_Å": {"H₂O": [2.1, 2.103, 2.104, 2.112, 2.113, 2.114]}, "ωB97M-V_chemical_potential_less_that_with_no_outer_waters_kJ_per_mol": -19.2}, {"hydrogen_bonds_given_to_the_outer_waters": 12, "hydrogen_bonds_taken_from_them": 5, "ωB97M-V_charge_on_them_e": 0.55, "B3LYP-D4_bonds_to_the_centre_Å": {"H₂O": [2.098, 2.099, 2.101, 2.102, 2.119, 2.124]}, "ωB97M-V_chemical_potential_less_that_with_no_outer_waters_kJ_per_mol": -19.9}, {"hydrogen_bonds_given_to_the_outer_waters": 12, "hydrogen_bonds_taken_from_them": 5, "ωB97M-V_charge_on_them_e": 0.56, "B3LYP-D4_bonds_to_the_centre_Å": {"H₂O": [2.079, 2.094, 2.108, 2.108, 2.121, 2.14]}, "ωB97M-V_chemical_potential_less_that_with_no_outer_waters_kJ_per_mol": -19.3}]}, {"species": "C₄H₄NO₂⁻", "spin": "singlet", "ωB97M-V_most_negative_donor's_charge_e": -0.7, "ωB97M-V_levels_eV": {"highest filled": -9.296, "lowest empty": 1.234}, "ωB97M-V_dipole_D": 8.16, "ωB97M-V_SMD_solvation_energy_kJ_per_mol": -280.3, "B3LYP-D4_zero_point_energy_kJ_per_mol": 205.7, "symmetry_number": 2, "searched": {"relaxations by the learned potential": 132, "constitutions ranked by DFT": 1, "forms that DFT began to relax": 1}, "its_clusters_with_outer_waters": [{"hydrogen_bonds_given_to_the_outer_waters": 0, "hydrogen_bonds_taken_from_them": 6, "ωB97M-V_charge_on_them_e": -0.41, "ωB97M-V_chemical_potential_less_that_with_no_outer_waters_kJ_per_mol": -4.5}, {"hydrogen_bonds_given_to_the_outer_waters": 0, "hydrogen_bonds_taken_from_them": 6, "ωB97M-V_charge_on_them_e": -0.41, "ωB97M-V_chemical_potential_less_that_with_no_outer_waters_kJ_per_mol": -7.5}, {"hydrogen_bonds_given_to_the_outer_waters": 0, "hydrogen_bonds_taken_from_them": 6, "ωB97M-V_charge_on_them_e": -0.41, "ωB97M-V_chemical_potential_less_that_with_no_outer_waters_kJ_per_mol": -3.2}]}, {"species": "[Ni(C₄H₄NO₂)(H₂O)₅]⁺", "spin": "triplet", "spins_tried": ["triplet"], "ωB97M-V_⟨S²⟩": 2.003, "coordination_number": 6, "shape": "octahedral", "opposite_each_other": ["H₂O and H₂O", "H₂O and H₂O", "H₂O and amide N of C₄H₄NO₂"], "bonds_to_the_centre": [{"donor": "amide N of C₄H₄NO₂", "B3LYP-D4_lengths_Å": [2.087], "ωB97M-V_bond_orders": [0.24]}, {"donor": "H₂O", "B3LYP-D4_lengths_Å": [2.087, 2.087, 2.115, 2.118, 2.125], "ωB97M-V_bond_orders": [0.17, 0.17, 0.15, 0.15, 0.14]}], "ωB97M-V_charges_e": {"Ni": 1.38, "C₄H₄NO₂": -0.64, "H₂O, on average": 0.05}, "ωB97M-V_spin_on_the_centre": 1.77, "most_positive_proton": {"on": "O", "ωB97M-V_charge_e": 0.432, "B3LYP-D4_bond_length_Å": 0.971}, "ωB97M-V_levels_eV": {"highest filled": -10.117, "lowest empty": 0.525}, "ωB97M-V_dipole_D": 10.72, "ωB97M-V_SMD_solvation_energy_kJ_per_mol": -324.7, "B3LYP-D4_zero_point_energy_kJ_per_mol": 539.3, "symmetry_number": 4, "searched": {"relaxations by the learned potential": 220, "constitutions ranked by DFT": 18, "forms that DFT began to relax": 9}, "B3LYP-D4_harmonic_wavenumbers_cm⁻¹": "16 46 62 78 96 104 108 114 124 130 142 146 160 181 196 251 256 260 274 292 321 344 357 419 432 438 466 474 476 558 569 579 585 591 595 626 641 664 691 828 894 936 974 1015 1021 1024 1146 1224 1268 1270 1315 1389 1395 1407 1570 1578 1582 1582 1599 1618 1721 3070 3076 3111 3121 3121 3129 3749 3750 3752 3794 3796 3824 3825 3826", "B3LYP-D4_atoms_Å": "Ni 0.000 0.000 0.000; O -2.774 -1.865 -0.023; C -2.977 -0.700 -0.404; C -4.334 -0.183 -0.837; C -4.058 1.273 -1.201; C -2.575 1.428 -0.931; O -1.954 2.491 -1.097; N -2.012 0.265 -0.485; H -4.697 -0.794 -1.677; H -5.046 -0.309 -0.007; H -4.257 1.514 -2.256; H -4.612 2.000 -0.587; O -0.382 0.444 2.035; O 0.424 -0.513 -2.008; O -0.228 -2.015 0.494; O 2.070 -0.285 0.386; O 0.476 2.009 -0.308; H -0.388 2.366 -0.669; H -0.072 1.330 2.283; H 0.068 -0.161 2.647; H 1.363 -0.410 -2.236; H -0.057 0.029 -2.654; H 0.227 -2.592 -0.140; H -1.207 -2.146 0.329; H 2.496 0.495 0.775; H 2.247 -1.008 1.009; H 1.131 2.123 -1.015", "its_clusters_with_outer_waters": [{"hydrogen_bonds_given_to_the_outer_waters": 8, "hydrogen_bonds_taken_from_them": 6, "ωB97M-V_charge_on_them_e": 0.26, "B3LYP-D4_bonds_to_the_centre_Å": {"amide N of C₄H₄NO₂": [2.106], "H₂O": [2.098, 2.103, 2.11, 2.132, 2.139]}, "ωB97M-V_chemical_potential_less_that_with_no_outer_waters_kJ_per_mol": -11.4}], "the_first_cluster's_B3LYP-D4_atoms_Å": "Ni 0.000 0.000 0.000; O -2.926 -1.519 0.595; C -3.061 -0.471 -0.055; C -4.406 0.105 -0.450; C -4.034 1.332 -1.275; C -2.521 1.331 -1.241; O -1.822 2.182 -1.826; N -2.021 0.294 -0.513; H -4.975 -0.655 -1.005; H -4.971 0.340 0.465; H -4.368 1.284 -2.323; H -4.398 2.283 -0.857; O -0.382 0.522 2.039; O 0.500 -0.621 -1.978; O -0.360 -1.993 0.595; O 2.033 -0.284 0.461; O 0.403 2.010 -0.445; H -0.263 2.200 -1.154; H 0.190 1.249 2.388; H -0.201 -0.251 2.619; H 1.449 -0.437 -2.160; H 0.005 -0.178 -2.714; H -0.034 -2.631 -0.094; H -1.356 -2.016 0.600; H 2.442 0.505 0.904; H 2.258 -1.047 1.046; H 1.303 2.231 -0.790; O -2.712 2.065 2.135; H -2.976 2.184 3.059; H -1.994 1.393 2.160; O -0.805 0.680 -3.974; H -1.147 1.399 -3.406; H -0.181 1.108 -4.580; O 3.241 1.894 1.522; H 3.272 2.329 0.644; H 2.499 2.309 2.022; O 3.230 -3.492 -0.216; H 3.548 -4.394 -0.062; H 3.143 -3.092 0.680; O 0.746 -3.386 -1.419; H 1.657 -3.447 -1.039; H 0.715 -2.515 -1.865; O 3.214 -0.080 -1.957; H 3.012 -0.316 -1.019; H 3.935 -0.660 -2.243; O 4.607 -0.134 2.872; H 4.698 0.134 3.799; H 4.188 0.634 2.422; O 0.343 -1.914 3.193; H -0.174 -2.450 3.813; H 0.050 -2.178 2.286; O 2.971 2.539 -1.188; H 3.230 1.698 -1.631; H 3.207 3.256 -1.795; O -0.757 3.905 1.299; H -0.341 3.327 0.622; H -1.537 3.383 1.594; O 1.044 2.702 2.918; H 1.047 2.953 3.854; H 0.409 3.314 2.461; O 2.920 -2.199 2.216; H 2.110 -2.176 2.771; H 3.536 -1.514 2.575"}], "notes_on_the_results": {"doubts": ["C₄H₄NO₂⁻: In a cluster with outer waters: It has an imaginary wavenumber of 110i cm⁻¹, which was counted as real, so it may not be a minimum."]}, "run_times": ["a search by a learned potential (OrbMol-v2, with a cheap continuum), with single points by B3LYP-D4 in C-PCM water in PySCF, 3 runs (3 to 19 atoms): 18 to 114 s each on 8 vCPUs (AMD EPYC, Intel Xeon).", "relaxation of the likeliest forms by B3LYP-D4 in C-PCM water, in PySCF (19 atoms): 481 s on 8 vCPUs (AMD EPYC).", "a search by a learned potential (OrbMol-v2, with a cheap continuum), with single points and forces by B3LYP-D4 in C-PCM water in PySCF (19 atoms): 189 s on 8 vCPUs (AMD EPYC).", "relaxation of the likeliest forms by B3LYP-D4 in C-PCM water, in PySCF, 2 runs (3 to 11 atoms): 17 to 37 s each on 4 vCPUs (AMD EPYC).", "vibrations by B3LYP-D4 in C-PCM water, in PySCF, 2 runs (3 to 11 atoms): 5 to 181 s each on 4 vCPUs (AMD EPYC).", "def2-TZVPD single points in PySCF, in four functionals in SMD water, and in ωB97M-V also in C-PCM and a vacuum, 6 runs (3 to 19 atoms): 11 to 470 s each on 4 vCPUs (AMD EPYC).", "vibrations by B3LYP-D4 in C-PCM water, in PySCF, 2 runs (19 to 27 atoms): 258 to 1,056 s each on 16 vCPUs (AMD EPYC).", "a search of outer waters by a learned potential (OrbMol-v2, with a cheap continuum), 7 runs (47 to 63 atoms): 633 to 1,507 s each on 32 vCPUs (AMD EPYC, Intel Xeon).", "relaxation with outer waters by B3LYP-D4 in C-PCM water, in PySCF, 6 runs (47 to 55 atoms): 561 to 1,260 s each on 16 vCPUs (AMD EPYC, Intel Xeon).", "vibrations with outer waters by B3LYP-D4 in C-PCM water, in PySCF, 17 runs (47 to 63 atoms): 1,627 to 4,633 s each on 32 vCPUs (AMD EPYC, Intel Xeon).", "def2-TZVPD single points in PySCF, in three functionals in SMD water, 6 runs (47 to 55 atoms): 694 to 1,486 s each on 16 vCPUs (AMD EPYC, Intel Xeon).", "a search by a learned potential (OrbMol-v2, with a cheap continuum), with single points and forces by B3LYP-D4 in C-PCM water in PySCF (27 atoms): 626 s on 16 vCPUs (Intel Xeon).", "relaxation of the likeliest forms by B3LYP-D4 in C-PCM water, in PySCF (27 atoms): 1,843 s on 16 vCPUs (Intel Xeon).", "def2-TZVPD single points in PySCF, in four functionals in SMD water, and in ωB97M-V also in C-PCM and a vacuum, 4 runs (27 atoms): 694 to 1,231 s each on 8 vCPUs (AMD EPYC, Intel Xeon).", "relaxation with outer waters by B3LYP-D4 in C-PCM water, in PySCF (63 atoms): 1,499 s on 32 vCPUs (Intel Xeon).", "def2-TZVPD single points in PySCF, in three functionals in SMD water (63 atoms): 1,498 s on 32 vCPUs (AMD EPYC)."]}